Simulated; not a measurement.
{"formula": "MgAg2Zn2", "space_group": "P4/mbm", "property": "Bader charges", "method": {"name": "r²SCAN, with Bader's analysis of the density", "program": "our DFT code", "known_error": "In our tests on over 100 crystals, our DFT code's and VASP's mean charges of an element differed by 0.01 e in the median, and by about 0.3 e at most, in perchlorates, where our DFT code's match a calculation with all the electrons."}, "notes": ["A Bader charge is not an oxidation state: in a salt it's usually smaller, and in an alloy it also counts how the atoms share the space.", "Our own script averages the atoms' charges, and gives any maximum of the density on a bond between two like atoms of a non-metal or metalloid to those atoms.", "Electrons between the atoms, as in an electride, count as an atom's unless the density has a maximum there."], "structure": {"cell": {"a": 7.366, "c": 3.073}, "sites": [["Mg", "2a", 0, 0, 0], ["Ag", "4h", 0.1746, 0.6746, 0.5], ["Zn", "4g", 0.3766, 0.8766, 0]], "relaxed_in": "r²SCAN", "starting_structure": "a calculated one from the Alexandria database"}, "values": {"mean_charges_e": {"Mg": 1.51, "Ag": -0.75, "Zn": -0.01}, "mean_basin_volumes_Å3": {"Mg": 7.2, "Ag": 22.7, "Zn": 15.3}}, "ground_state": {"method": "r²SCAN", "program": "our DFT code", "energy_above_hull_meV_per_atom": 47, "magnetic_order": "none"}, "run_times": {"this_property": ["Our DFT code, r²SCAN single point with Bader charges (10 atoms, 500 k-points): 15 s on 4 vCPUs (AMD EPYC)."]}}